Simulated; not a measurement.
{"formula": "K2Cu(SO4)2·6H2O", "space_group": "P2_1/c", "property": "refractive index and optical absorption", "method": {"name": "r²SCAN by independent particles, moved to HSE06's gap, without excitons, local fields, phonons or spin–orbit coupling", "program": "dft", "known_error": "We have no test on magnets, and in our tests on 54 other crystals with direct gaps over 1.2 eV, it missed the refractive index measured below the gap by 3% on average."}, "notes": ["The onsets share the error of HSE06's gap. In our tests on nine magnetic oxides of copper, HSE06's gap was always wider than the measured one, by 1.4 eV on average.", "The remaining notes are on the crystal's structure and ground state.", "r²SCAN can choose the wrong magnetic order, or give one to a crystal that really has none."], "caution": "Some of these results are doubtful; see the notes after them.", "structure": {"cell": {"a": 6.14, "b": 12.02, "c": 9.034, "beta": 104.18}, "sites": [["K", "4e", 0.3425, 0.1542, 0.6206], ["Cu", "2a", 0, 0, 0], ["H", "4e", -0.0019, 0.1961, 0.8335], ["H", "4e", 0.0763, 0.604, 0.7895], ["H", "4e", 0.0836, 0.1221, 0.2397], ["H", "4e", 0.3148, 0.0868, 0.2037], ["H", "4e", 0.3183, 0.6417, 0.534], ["H", "4e", 0.3283, 0.5585, 0.3997], ["S", "4e", 0.2823, 0.6335, 0.1023], ["O", "4e", 0.0375, 0.1219, 0.8044], ["O", "4e", 0.055, 0.6642, 0.1193], ["O", "4e", 0.1602, 0.112, 0.1571], ["O", "4e", 0.2654, 0.5714, 0.9594], ["O", "4e", 0.2886, 0.564, 0.499], ["O", "4e", 0.3972, 0.5617, 0.2328], ["O", "4e", 0.4196, 0.7355, 0.1039]], "relaxed_in": "r²SCAN", "starting_structure": "a measured one from the Crystallography Open Database"}, "values": {"refractive_index_at_long_wavelengths": 1.47, "electronic_permittivity": 2.16, "refractive_index_at_589_nm": 1.48, "birefringence_at_long_wavelengths": 0.008, "birefringence_at_589_nm": 0.008, "abbe_number": 98, "onset_of_direct_absorption_at_1_per_μm_eV": 5.87, "onset_above_band_gap_eV": 1.35, "onset_of_direct_absorption_at_10_per_μm_eV": 9.88, "direct_absorption_at_589_nm_per_μm": 0, "efficiency_of_an_ideal_solar_cell_0.5_μm_thick_by_direct_absorption_percent": 0.0}, "measured": ["Measured: refractive index 1.502 (at 589 nm, greatest principal value, 298 K).", "Measured: refractive index 1.502 (cyanochroite, at 589 nm, greatest principal value).", "Measured: refractive index 1.4836 (cyanochroite, at 589 nm, least principal value).", "Measured: size of the birefringence 0.0184 (monoclinic Tutton's salt, single crystal, at 589 nm)."], "ground_state": {"method": "r²SCAN", "program": "dft", "energy_above_hull_meV_per_atom": 0, "magnetic_order": "ferromagnetic", "kind_of_order_is_decided_in_this_method": false}, "notes_on_the_results": {"notes": ["Every transition is moved up by 3.08 eV, which makes the least direct gap 4.53 eV, as in HSE06. That is also its band gap, to within 0.02 eV.", "The transition across r²SCAN's least direct gap, at Γ, is forbidden or nearly so: its Kane energy 2|p|²/m is under 0.01 eV. No transition at that point up to 3.0 eV higher has a mean Kane energy of 1 eV.", "Direct absorption that is under 1 per μm, but can still matter in a thick piece, begins at the least direct gap of 4.53 eV.", "Some polarisation reaches 1 per μm at 4.57 eV, but from 4.61 to 5.85 eV none does, and only at 5.93 eV do they all. The first polarisation lies along b and the last at 49° from a, 90° apart. In between, the strongest absorption falls back to 0.00 per μm, at 4.78 eV.", "Up to 12 eV, the mean ε₂, smoothed by 0.1 eV, has peaks of 0.22 at 7.2 eV, 0.27 at 7.9 eV and 0.53 at 10.1 eV.", "The shift exceeds the gap that it corrects, so the strength of the absorption near the edge is uncertain. Where that absorption is strong, the index is uncertain too, even at long wavelengths. In a magnet one shift for all transitions is crude, and those within an ion's own shell, which colour many such crystals, are missing.", "A weaker band lies below the main absorption, and the onset at 1 per μm may be either's.", "The remaining notes are on the crystal's structure and ground state.", "The magnetic order is undecided, since the lowest states are too close to rank with confidence.", "Without a U, the gap in r²SCAN of a compound with moments on an open d shell can be several times too narrow."]}, "run_times": {"this_property": ["HSE06 single point with band energies (62 atoms, 12 k-points, bands at 6 k-points, spin-polarised): 73 s on 32 vCPUs (AMD EPYC).", "r²SCAN single point with independent-particle optics (62 atoms, 60 k-points, 30-point k-mesh for the optics, 300 bands, k·p interpolation between the k-points, spin-polarised): 2.2 min on 16 vCPUs (AMD EPYC).", "r²SCAN single point with independent-particle optics (62 atoms, 60 k-points, 1 k-point for the optics, 75 empty bands, spin-polarised): 1.8 min on 16 vCPUs (AMD EPYC).", "Together these used 1.7 vCPU-hours."]}}